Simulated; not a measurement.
{"material": "CoSi₂ on AlGaAs₂(110)", "family": "semiconductors under one contact", "design": {"semiconductor": "AlGaAs2", "face": "(110)", "contact": "CoSi2"}, "name": "CoSi₂ on AlGaAs₂(110)", "semiconductor": "AlGaAs2", "semiconductor_face": "(110)", "contact": "CoSi2", "contact_structure": "fluorite type", "contact_space_group": "Fm-3m", "spin": "none, so any magnetic order is left out", "terminating_element": null, "segregated_element": null, "method": "Periodic cells of alternating semiconductor and contact, each with two interfaces and its own orientation of the contact, which takes the strain. The learned potential PET-MAD chose each cell's endings and arrangement. Our DFT code then relaxed all but the semiconductor's middle in r²SCAN (PAW, 480 eV). A barrier joins r²SCAN's Fermi level to the bulk's HSE06 band edges through the electrostatic potential in that middle, with spin–orbit coupling in the valence edge. It and the interface energy are means of the cell's two interfaces. The interface energy is against the bulk semiconductor and the strained contact, whose strain energy is the learned potential's, at the chemical potentials given, which are in the middle of any range that is left free, and against the pure element for any added atoms. That with no reservoir has each cell at the potentials that favour it least, of those that the two crystals allow with the difference between the two mixed elements held as given. A relaxation has settled once its forces are under 0.12 eV/Å and the next step promises under 0.03 eV, or once they are under 0.35 eV/Å and two steps have gained under 0.03 eV.", "check_against_measurements": {"summary": "The calculated electron barriers were compared with 84 published values, for cleanly laid metals and a few silicides on 16 semiconductors, and their difference between two semiconductors under one contact was 0.42 eV off (root mean square), or 0.38 eV without two partly finished cases. Diamond, SiC, GaN and ZnO were then set aside, as their barriers had been 0.6 to 1.2 eV off in separate checks of changing the contact, and on the other eleven it was 0.30 eV off, against 0.58 eV for predicting none, with barriers that were 0.16 eV too low on average, and nearly 0.4 eV on ZnS, ZnTe and CdTe. The difference between two contacts on one III–V crystal was worse than predicting none, and so was that between two nitrides or other such compounds on Si or Ge. On Ge, counting a later comparison, six of the seven contacts that were calculated under 0.35 eV measure 0.49 to 0.60. The ordered alloys, InAs, GaSb, AlSb, AlP, BP, BAs, BeTe, CdSe, the polar faces of CdS, compound contacts on any of these but Si and Ge, hole barriers, interface energies and the effect of changing the face are unchecked.", "properties": {"electron barrier": {"bar": "missed, with an error in a change of 0.42 eV, against a bar of 0.40 and 1.50 for predicting no change, once two partly finished cases are counted", "least_change_taken_as_resolved": "0.45 eV"}}, "failed": {"a barrier's change between two contacts on one III–V crystal": "an error in a change of 0.22 eV, against a bar of 0.40 and 0.17 for predicting no change", "a barrier's change between two nitrides or other such compounds on Si or Ge": "an error in a change of 0.36 eV, against a bar of 0.40 and 0.26 for predicting no change"}}, "notes": ["arsenic's chemical potential is against its layers as r²SCAN relaxed them, which lie much further apart than in grey arsenic", "every interface is clean and at 0 K; the search lets the outer 3 to 4 Å of each crystal mix, which for a reactive metal can take up most or all of the contact, as that may be only 11 Å thick", "the search is short and can miss the lowest arrangement, and the barriers have no image lowering or band bending", "the k-mesh is shifted to leave out the zone's centre, so states at a band's very edge aren't sampled; a negative barrier means that the Fermi level lies in the band, and its size is rough", "VASP supplied the band edges' small steps from the k-mesh to the true extrema, and the spin–orbit shift", "the two mixed elements' chemical potentials differ as the energies of formation of AlAs and GaAs do, or as nearly as the contact allows", "AlGaAs₂ is an ordered crystal, which stands for the alloy with equal parts", "a parent compound's calculated gap is 0.2 to 0.4 eV too narrow, so this crystal's is probably narrower than the real alloy's"], "electron_barrier_eV": 0.93, "hole_barrier_eV": 0.81, "hse06_band_gap_eV": 1.74, "interface_energy_J_per_m2": 1.44, "interface_energy_with_no_reservoir_J_per_m2": 1.66, "values_are": "means over the cells", "cells_without_a_result": 0, "barrier_standard_error_eV": 0.07, "barrier_standard_error_is": "from the 0.14 eV by which such a contact's cells usually scatter", "chemical_potentials_against_the_elements_eV": {"Al": -0.79, "Ga": -0.45, "As": -0.45, "Co": -0.62, "Si": -0.31}, "cells": [{"contact_face": "(100)", "contact_strains_percent": [6.6, 0.7], "area_angstrom2": 91.0, "formula": "Al28As62Co37Ga32Si60", "electron_barrier_eV": 0.99, "hole_barrier_eV": 0.75, "interface_energy_J_per_m2": 1.68, "rough_electron_barriers_at_the_semiconductors_upper_and_lower_faces_from_the_field_in_its_middle_eV": [1.04, 0.94], "k_mesh": [6, 2, 1], "largest_force_eV_per_angstrom": 0.04, "relaxation_settled": true, "thickest_mixed_layer_angstrom": 0.0, "contact_atoms": 97, "contact_atoms_over_3.6_angstrom_from_the_semiconductors": 60, "structure_from_the_learned_potential": {"lattice_angstrom": [[0.0, 5.667, 0.0], [-16.059, 0.0, 0.0], [3.317, -0.005, 44.114]], "species": ["Co", "Co", "Co", "Co", "Co", "Co", "Si", "Si", "Si", "Si", "Si", "Si", "Si", "Si", "Si", "Si", "Si", "Si", "Co", "Co", "Co", "Co", "Co", "Co", "As", "As", "As", "Ga", "Ga", "Ga", "As", "As", "Ga", "Al", "As", "Al", "Al", "As", "Al", "As", "As", "As", "As", "As", "Ga", "As", "Ga", "Ga", "Ga", "Al", "Al", "Al", "Al", "As", "As", "As", "As", "Ga", "As", "Ga", "As", "Ga", "As", "Ga", "As", "Al", "Al", "Al", "Al", "As", "As", "As", "As", "Ga", "As", "Ga", "As", "Ga", "As", "Ga", "As", "Al", "Al", "Al", "Al", "As", "As", "As", "As", "Ga", "As", "Ga", "As", "Ga", "As", "Ga", "As", "Al", "Al", "Al", "Al", "As", "As", "As", "As", "Ga", "As", "Ga", "As", "Ga", "As", "Ga", "As", "As", "As", "As", "As", "Al", "Al", "Al", "Al", "Ga", "Ga", "Ga", "As", "Ga", "As", "As", "As", "As", "Al", "As", "As", "Al", "Al", "As", "Al", "Ga", "As", "As", "Ga", "As", "As", "Ga", "Ga", "As", "Co", "Co", "Co", "Co", "Co", "Co", "Co", "Si", "Si", "Si", "Si", "Si", "Si", "Si", "Si", "Si", "Si", "Si", "Si", "Co", "Co", "Co", "Co", "Co", "Co", "Si", "Si", "Si", "Si", "Si", "Si", "Si", "Si", "Si", "Si", "Si", "Si", "Co", "Co", "Co", "Co", "Co", "Co", "Si", "Si", "Si", "Si", "Si", "Si", "Si", "Si", "Si", "Si", "Si", "Si", "Co", "Co", "Co", "Co", "Co", "Co", "Si", "Si", "Si", "Si", "Si", "Si", "Si", "Si", "Si", "Si", "Si", "Si"], "cartesian_positions_angstrom": [[-10.58, 3.341, -18.284], [-5.18, 3.323, -18.18], [-13.211, 0.531, -18.172], [-15.866, 3.35, -18.171], [-7.917, 0.53, -18.164], [-2.51, 0.507, -18.136], [-9.199, 2.06, -16.997], [-9.211, 4.658, -16.974], [-1.131, 1.92, -16.918], [-6.553, 1.974, -16.93], [-14.524, 1.96, -16.912], [-11.819, 1.912, -16.929], [-3.858, 1.921, -16.89], [-1.118, 4.784, -16.873], [-3.867, 4.736, -16.867], [-6.539, 4.734, -16.879], [-11.842, 4.769, -16.89], [-14.502, 4.75, -16.841], [-10.362, 0.51, -15.772], [-13.146, 3.278, -15.685], [-5.253, 0.534, -15.645], [-7.914, 3.362, -15.665], [-15.842, 0.578, -15.606], [-2.451, 3.32, -15.596], [-14.018, 1.541, -14.295], [-9.354, 1.927, -14.292], [-3.83, 1.83, -14.275], [-12.169, 5.517, -14.322], [-0.932, 4.646, -14.266], [-3.757, 4.851, -14.253], [-6.703, 1.857, -14.231], [-1.295, 1.714, -14.174], [-8.09, 5.265, -14.238], [-14.067, 2.803, -12.165], [-12.033, 4.222, -12.197], [-9.95, 2.917, -12.035], [-6.077, 2.872, -12.003], [-0.005, 4.22, -12.005], [-1.914, 2.73, -11.897], [-3.978, 4.138, -11.922], [-8.007, 4.374, -11.936], [-14.026, 1.429, -10.107], [-10.069, 1.441, -10.075], [-6.02, 1.428, -10.026], [-12.049, 5.632, -10.127], [-1.999, 1.33, -9.952], [-16.015, 5.669, -10.023], [-4.033, 5.653, -10.008], [-8.047, 5.738, -9.949], [-14.026, 2.809, -8.055], [-10.065, 2.836, -8.038], [-1.995, 2.84, -8.015], [-6.023, 2.841, -8.018], [-12.05, 4.261, -8.062], [-16.03, 4.225, -8.033], [-4.016, 4.232, -8.012], [-8.045, 4.237, -8.015], [-12.044, 0.0, -6.022], [-14.051, 1.422, -6.022], [-8.029, 0.0, -6.022], [-10.037, 1.422, -6.022], [-4.015, 0.0, -6.022], [-6.022, 1.422, -6.022], [0.0, 0.0, -6.022], [-2.007, 1.422, -6.022], [-14.051, 2.833, -4.015], [-10.037, 2.833, -4.015], [-6.022, 2.833, -4.015], [-2.007, 2.833, -4.015], [-12.044, 4.245, -4.015], [-8.029, 4.245, -4.015], [-4.015, 4.245, -4.015], [0.0, 4.245, -4.015], [-12.044, 0.0, -2.007], [-14.051, 1.422, -2.007], [-8.029, 0.0, -2.007], [-10.037, 1.422, -2.007], [-4.015, 0.0, -2.007], [-6.022, 1.422, -2.007], [0.0, 0.0, -2.007], [-2.007, 1.422, -2.007], [-14.051, 2.833, 0.0], [-10.037, 2.833, 0.0], [-6.022, 2.833, 0.0], [-2.007, 2.833, 0.0], [-12.044, 4.245, 0.0], [-8.029, 4.245, 0.0], [-4.015, 4.245, 0.0], [0.0, 4.245, 0.0], [-12.044, 0.0, 2.007], [-14.051, 1.422, 2.007], [-8.029, 0.0, 2.007], [-10.037, 1.422, 2.007], [-4.015, 0.0, 2.007], [-6.022, 1.422, 2.007], [0.0, 0.0, 2.007], [-2.007, 1.422, 2.007], [-14.051, 2.833, 4.015], [-10.037, 2.833, 4.015], [-6.022, 2.833, 4.015], [-2.007, 2.833, 4.015], [-12.044, 4.245, 4.015], [-8.029, 4.245, 4.015], [-4.015, 4.245, 4.015], [0.0, 4.245, 4.015], [-12.044, 0.0, 6.022], [-14.051, 1.422, 6.022], [-8.029, 0.0, 6.022], [-10.037, 1.422, 6.022], [-4.015, 0.0, 6.022], [-6.022, 1.422, 6.022], [0.0, 0.0, 6.022], [-2.007, 1.422, 6.022], [-4.016, 4.219, 7.999], [-8.043, 4.257, 8.039], [-16.045, 4.233, 8.035], [-12.06, 4.246, 8.037], [-6.038, 2.841, 8.018], [-1.987, 2.832, 8.016], [-10.05, 2.843, 8.049], [-14.06, 2.81, 8.051], [-3.988, 5.688, 9.952], [-8.06, 5.727, 10.017], [-12.065, 5.705, 10.022], [-1.966, 1.353, 9.968], [-16.054, 5.576, 10.1], [-6.016, 1.415, 10.017], [-14.091, 1.41, 10.089], [-10.063, 1.457, 10.099], [-3.949, 4.213, 11.882], [-5.997, 2.927, 11.931], [-8.044, 4.288, 11.98], [-12.056, 4.302, 11.999], [-2.071, 2.665, 11.987], [-14.047, 2.861, 12.08], [-0.075, 4.135, 12.134], [-10.051, 2.848, 12.145], [-3.358, 4.687, 14.198], [-2.292, 1.458, 14.186], [-5.742, 2.055, 14.232], [-12.228, 5.211, 14.288], [-8.454, 1.877, 14.31], [-13.856, 1.718, 14.309], [-0.681, 5.107, 14.348], [-8.249, 4.956, 14.343], [-11.216, 1.933, 14.333], [-4.443, 0.703, 15.623], [-1.952, 3.289, 15.707], [-9.9, 0.534, 15.702], [-7.156, 3.301, 15.718], [-12.558, 3.321, 15.709], [-15.086, 0.467, 15.82], [-4.598, 3.4, 15.813], [-5.913, 4.92, 16.864], [-0.509, 4.692, 16.922], [-0.491, 1.922, 16.924], [-11.229, 4.758, 16.922], [-8.572, 4.723, 16.942], [-3.151, 4.848, 16.966], [-8.564, 1.959, 16.959], [-13.894, 4.632, 16.996], [-11.241, 1.928, 16.995], [-13.902, 2.039, 17.016], [-3.146, 1.907, 17.035], [-5.882, 1.867, 17.047], [-12.627, 0.51, 18.215], [-7.24, 0.517, 18.24], [-9.917, 3.323, 18.246], [-1.826, 0.5, 18.263], [-15.273, 3.326, 18.31], [-4.529, 3.365, 18.283], [-8.57, 1.936, 19.529], [-5.874, 4.776, 19.51], [-13.912, 1.915, 19.561], [-11.251, 4.781, 19.505], [-3.194, 1.943, 19.546], [-0.52, 4.765, 19.553], [-11.253, 1.904, 19.53], [-8.57, 4.752, 19.514], [-0.522, 1.907, 19.549], [-13.911, 4.76, 19.545], [-5.867, 1.939, 19.542], [-3.193, 4.762, 19.54], [-12.562, 3.342, 20.811], [-9.906, 0.505, 20.798], [-1.853, 3.335, 20.829], [-15.237, 0.502, 20.842], [-7.223, 3.346, 20.791], [-4.534, 0.519, 20.808], [-8.56, 4.755, 22.07], [-5.87, 1.951, 22.072], [-13.899, 4.747, 22.109], [-11.229, 1.929, 22.091], [-3.194, 4.768, 22.094], [-0.519, 1.924, 22.113], [-11.229, 4.76, 22.092], [-8.56, 1.938, 22.07], [-0.518, 4.752, 22.115], [-13.898, 1.935, 22.108], [-5.869, 4.751, 22.063], [-3.193, 1.922, 22.099], [-12.566, 0.505, 23.379], [-9.888, 3.344, 23.371], [-1.867, 0.498, 23.391], [-15.236, 3.336, 23.399], [-7.21, 0.51, 23.322], [-4.531, 3.349, 23.369], [-8.571, 1.876, 24.616], [-5.882, 4.778, 24.611], [-13.902, 1.915, 24.668], [-11.224, 4.766, 24.67], [-3.213, 1.914, 24.647], [-0.518, 4.761, 24.676], [-11.225, 1.928, 24.646], [-8.572, 4.818, 24.627], [-0.516, 1.91, 24.664], [-13.903, 4.77, 24.675], [-5.885, 1.92, 24.599], [-3.212, 4.773, 24.676]]}, "structure_relaxed_in_r2scan": {"lattice_angstrom": [[0.0, 5.667, 0.0], [-16.059, 0.0, 0.0], [3.313, 0.04, 44.079]], "species": ["Co", "Co", "Co", "Co", "Co", "Co", "Si", "Si", "Si", "Si", "Si", "Si", "Si", "Si", "Si", "Si", "Si", "Si", "Co", "Co", "Co", "Co", "Co", "Co", "As", "As", "As", "Ga", "Ga", "Ga", "As", "As", "Ga", "Al", "As", "Al", "Al", "As", "Al", "As", "As", "As", "As", "As", "Ga", "As", "Ga", "Ga", "Ga", "Al", "Al", "Al", "Al", "As", "As", "As", "As", "Ga", "As", "Ga", "As", "Ga", "As", "Ga", "As", "Al", "Al", "Al", "Al", "As", "As", "As", "As", "Ga", "As", "Ga", "As", "Ga", "As", "Ga", "As", "Al", "Al", "Al", "Al", "As", "As", "As", "As", "Ga", "As", "Ga", "As", "Ga", "As", "Ga", "As", "Al", "Al", "Al", "Al", "As", "As", "As", "As", "Ga", "As", "Ga", "As", "Ga", "As", "Ga", "As", "As", "As", "As", "As", "Al", "Al", "Al", "Al", "Ga", "Ga", "Ga", "As", "Ga", "As", "As", "As", "As", "Al", "As", "As", "Al", "Al", "As", "Al", "Ga", "As", "As", "Ga", "As", "As", "Ga", "Ga", "As", "Co", "Co", "Co", "Co", "Co", "Co", "Co", "Si", "Si", "Si", "Si", "Si", "Si", "Si", "Si", "Si", "Si", "Si", "Si", "Co", "Co", "Co", "Co", "Co", "Co", "Si", "Si", "Si", "Si", "Si", "Si", "Si", "Si", "Si", "Si", "Si", "Si", "Co", "Co", "Co", "Co", "Co", "Co", "Si", "Si", "Si", "Si", "Si", "Si", "Si", "Si", "Si", "Si", "Si", "Si", "Co", "Co", "Co", "Co", "Co", "Co", "Si", "Si", "Si", "Si", "Si", "Si", "Si", "Si", "Si", "Si", "Si", "Si"], "cartesian_positions_angstrom": [[-10.577, 3.265, -18.205], [-5.168, 3.265, -18.159], [-13.192, 0.469, -18.142], [-15.841, 3.291, -18.152], [-7.901, 0.456, -18.116], [-2.496, 0.436, -18.092], [-9.182, 1.982, -16.944], [-9.197, 4.583, -16.935], [-1.121, 1.892, -16.878], [-6.545, 1.937, -16.894], [-14.502, 1.902, -16.88], [-11.805, 1.812, -16.859], [-3.864, 1.857, -16.856], [-1.108, 4.68, -16.837], [-3.864, 4.663, -16.828], [-6.513, 4.638, -16.841], [-11.821, 4.745, -16.838], [-14.523, 4.715, -16.811], [-10.307, 0.427, -15.694], [-13.146, 3.247, -15.652], [-5.283, 0.479, -15.603], [-7.909, 3.29, -15.625], [-15.826, 0.537, -15.594], [-2.453, 3.232, -15.565], [-14.02, 1.49, -14.3], [-9.348, 1.906, -14.235], [-3.855, 1.796, -14.215], [-12.168, 5.494, -14.327], [-0.977, 4.656, -14.256], [-3.693, 4.847, -14.229], [-6.695, 1.83, -14.203], [-1.321, 1.638, -14.111], [-8.047, 5.228, -14.253], [-14.085, 2.806, -12.188], [-12.046, 4.224, -12.173], [-9.946, 2.927, -12.019], [-6.08, 2.878, -11.983], [-0.029, 4.222, -12.009], [-1.942, 2.73, -11.884], [-3.994, 4.152, -11.898], [-8.005, 4.383, -11.923], [-14.042, 1.435, -10.116], [-10.072, 1.444, -10.062], [-6.027, 1.438, -10.008], [-12.061, 5.646, -10.117], [-2.008, 1.34, -9.934], [-16.032, 5.672, -10.029], [-4.041, 5.671, -9.995], [-8.046, 5.748, -9.943], [-14.035, 2.815, -8.058], [-10.066, 2.842, -8.034], [-1.998, 2.85, -8.008], [-6.025, 2.854, -8.011], [-12.056, 4.268, -8.06], [-16.033, 4.236, -8.033], [-4.018, 4.243, -8.007], [-8.047, 4.246, -8.01], [-12.044, 0.0, -6.022], [-14.051, 1.422, -6.022], [-8.029, 0.0, -6.022], [-10.037, 1.422, -6.022], [-4.015, 0.0, -6.022], [-6.022, 1.422, -6.022], [0.0, 0.0, -6.022], [-2.007, 1.422, -6.022], [-14.051, 2.833, -4.015], [-10.037, 2.833, -4.015], [-6.022, 2.833, -4.015], [-2.007, 2.833, -4.015], [-12.044, 4.245, -4.015], [-8.029, 4.245, -4.015], [-4.015, 4.245, -4.015], [0.0, 4.245, -4.015], [-12.044, 0.0, -2.007], [-14.051, 1.422, -2.007], [-8.029, 0.0, -2.007], [-10.037, 1.422, -2.007], [-4.015, 0.0, -2.007], [-6.022, 1.422, -2.007], [0.0, 0.0, -2.007], [-2.007, 1.422, -2.007], [-14.051, 2.833, 0.0], [-10.037, 2.833, 0.0], [-6.022, 2.833, 0.0], [-2.007, 2.833, 0.0], [-12.044, 4.245, 0.0], [-8.029, 4.245, 0.0], [-4.015, 4.245, 0.0], [0.0, 4.245, 0.0], [-12.044, 0.0, 2.007], [-14.051, 1.422, 2.007], [-8.029, 0.0, 2.007], [-10.037, 1.422, 2.007], [-4.015, 0.0, 2.007], [-6.022, 1.422, 2.007], [0.0, 0.0, 2.007], [-2.007, 1.422, 2.007], [-14.051, 2.833, 4.015], [-10.037, 2.833, 4.015], [-6.022, 2.833, 4.015], [-2.007, 2.833, 4.015], [-12.044, 4.245, 4.015], [-8.029, 4.245, 4.015], [-4.015, 4.245, 4.015], [0.0, 4.245, 4.015], [-12.044, 0.0, 6.022], [-14.051, 1.422, 6.022], [-8.029, 0.0, 6.022], [-10.037, 1.422, 6.022], [-4.015, 0.0, 6.022], [-6.022, 1.422, 6.022], [0.0, 0.0, 6.022], [-2.007, 1.422, 6.022], [-4.019, 4.232, 8.004], [-8.045, 4.272, 8.039], [-16.049, 4.24, 8.024], [-12.059, 4.261, 8.034], [-6.04, 2.85, 8.019], [-1.994, 2.839, 8.015], [-10.049, 2.855, 8.046], [-14.061, 2.823, 8.043], [-3.995, 5.704, 9.956], [-8.063, 5.739, 10.022], [-12.061, 5.732, 10.011], [-1.972, 1.369, 9.972], [-16.063, 5.592, 10.075], [-6.021, 1.422, 10.012], [-14.097, 1.418, 10.071], [-10.062, 1.483, 10.099], [-3.971, 4.225, 11.882], [-6.015, 2.907, 11.946], [-8.049, 4.288, 11.976], [-12.066, 4.318, 11.976], [-2.082, 2.693, 11.992], [-14.054, 2.88, 12.048], [-0.082, 4.164, 12.1], [-10.067, 2.86, 12.16], [-3.364, 4.691, 14.198], [-2.304, 1.474, 14.179], [-5.77, 1.989, 14.235], [-12.316, 5.172, 14.296], [-8.437, 1.842, 14.307], [-13.858, 1.764, 14.293], [-0.684, 5.109, 14.343], [-7.929, 5.024, 14.34], [-11.235, 1.862, 14.279], [-4.407, 0.7, 15.63], [-1.916, 3.306, 15.691], [-9.901, 0.551, 15.73], [-7.154, 3.288, 15.728], [-12.532, 3.284, 15.696], [-15.021, 0.41, 15.785], [-4.58, 3.37, 15.804], [-5.884, 4.887, 16.87], [-0.483, 4.695, 16.91], [-0.462, 1.893, 16.888], [-11.196, 4.705, 16.92], [-8.57, 4.707, 16.939], [-3.133, 4.813, 16.951], [-8.544, 1.929, 16.974], [-13.852, 4.588, 16.981], [-11.229, 1.931, 16.994], [-13.871, 1.999, 16.994], [-3.112, 1.923, 17.014], [-5.873, 1.857, 17.037], [-12.607, 0.47, 18.197], [-7.214, 0.482, 18.245], [-9.886, 3.301, 18.27], [-1.808, 0.493, 18.246], [-15.248, 3.291, 18.264], [-4.511, 3.36, 18.259], [-8.547, 1.895, 19.54], [-5.862, 4.742, 19.518], [-13.9, 1.896, 19.54], [-11.239, 4.758, 19.505], [-3.19, 1.922, 19.533], [-0.505, 4.717, 19.524], [-11.247, 1.871, 19.526], [-8.547, 4.744, 19.519], [-0.51, 1.907, 19.524], [-13.911, 4.716, 19.53], [-5.849, 1.929, 19.533], [-3.176, 4.748, 19.527], [-12.558, 3.32, 20.81], [-9.899, 0.485, 20.804], [-1.851, 3.322, 20.822], [-15.23, 0.485, 20.816], [-7.202, 3.328, 20.803], [-4.522, 0.497, 20.814], [-8.555, 4.728, 22.08], [-5.863, 1.915, 22.078], [-13.896, 4.729, 22.092], [-11.229, 1.908, 22.088], [-3.19, 4.741, 22.096], [-0.511, 1.911, 22.1], [-11.233, 4.739, 22.085], [-8.553, 1.921, 22.078], [-0.511, 4.73, 22.1], [-13.9, 1.909, 22.098], [-5.861, 4.74, 22.077], [-3.185, 1.911, 22.098], [-12.571, 0.486, 23.368], [-9.898, 3.328, 23.379], [-1.848, 0.485, 23.378], [-15.224, 3.321, 23.384], [-7.207, 0.491, 23.338], [-4.528, 3.327, 23.367], [-8.561, 1.872, 24.631], [-5.886, 4.736, 24.624], [-13.902, 1.898, 24.676], [-11.219, 4.768, 24.668], [-3.207, 1.879, 24.652], [-0.516, 4.734, 24.675], [-11.22, 1.888, 24.644], [-8.563, 4.775, 24.638], [-0.503, 1.892, 24.665], [-13.894, 4.74, 24.672], [-5.889, 1.912, 24.615], [-3.203, 4.76, 24.674]]}}, {"contact_face": "(110)", "contact_strains_percent": [6.8, 6.6], "area_angstrom2": 45.5, "formula": "Al14As30Co16Ga16Si32", "electron_barrier_eV": 0.91, "hole_barrier_eV": 0.83, "interface_energy_J_per_m2": 1.05, "k_mesh": [4, 4, 1], "largest_force_eV_per_angstrom": 0.091, "relaxation_settled": true, "thickest_mixed_layer_angstrom": 0.0, "contact_atoms": 48, "contact_atoms_over_3.6_angstrom_from_the_semiconductors": 28, "structure_from_the_learned_potential": {"lattice_angstrom": [[4.015, 5.667, 0.0], [-4.015, 5.667, 0.0], [0.241, 2.827, 44.12]], "species": ["Si", "Si", "Si", "Si", "Co", "Co", "Si", "Si", "Si", "Si", "Co", "Co", "Ga", "Ga", "As", "As", "Al", "Al", "As", "As", "As", "As", "Ga", "Ga", "Al", "Al", "As", "As", "Ga", "As", "Ga", "As", "Al", "Al", "As", "As", "Ga", "As", "Ga", "As", "Al", "Al", "As", "As", "Ga", "As", "Ga", "As", "Al", "Al", "As", "As", "Ga", "As", "Ga", "As", "As", "As", "Al", "Al", "Ga", "Ga", "As", "As", "As", "As", "Al", "Al", "As", "As", "Ga", "Ga", "Co", "Co", "Si", "Si", "Si", "Si", "Co", "Co", "Si", "Si", "Si", "Si", "Co", "Co", "Si", "Si", "Si", "Si", "Co", "Co", "Si", "Si", "Si", "Si", "Co", "Co", "Si", "Si", "Si", "Si", "Co", "Co", "Si", "Si", "Si", "Si"], "cartesian_positions_angstrom": [[0.905, 1.737, -17.716], [0.905, 7.404, -17.716], [0.861, 4.757, -17.717], [-3.154, 4.757, -17.717], [-1.125, 6.084, -17.683], [2.889, 6.084, -17.683], [-1.113, 1.982, -16.03], [-1.113, 7.649, -16.03], [-1.159, 4.502, -16.02], [2.855, 4.502, -16.02], [0.843, 8.93, -15.926], [0.843, 3.263, -15.926], [0.568, 10.719, -14.255], [0.568, 5.053, -14.255], [1.482, 7.348, -14.182], [-2.533, 7.348, -14.182], [1.977, 8.489, -12.034], [-2.038, 8.489, -12.034], [-0.011, 9.905, -12.012], [-0.011, 4.238, -12.012], [-1.995, 7.076, -10.041], [2.02, 7.076, -10.041], [0.009, 11.339, -10.025], [0.009, 5.672, -10.025], [-2.006, 8.498, -8.028], [2.008, 8.498, -8.028], [0.001, 4.238, -8.031], [0.001, 9.905, -8.031], [4.015, 5.667, -6.022], [-2.007, 7.089, -6.022], [0.0, 5.667, -6.022], [2.007, 7.089, -6.022], [2.007, 2.833, -4.015], [2.007, 8.5, -4.015], [0.0, 9.911, -4.015], [0.0, 4.245, -4.015], [4.015, 5.667, -2.007], [-2.007, 7.089, -2.007], [0.0, 5.667, -2.007], [2.007, 7.089, -2.007], [-2.007, 8.5, 0.0], [2.007, 8.5, 0.0], [0.0, 9.911, 0.0], [0.0, 4.245, 0.0], [4.015, 5.667, 2.007], [-2.007, 7.089, 2.007], [0.0, 5.667, 2.007], [2.007, 7.089, 2.007], [-2.007, 8.5, 4.015], [2.007, 8.5, 4.015], [0.0, 9.911, 4.015], [0.0, 4.245, 4.015], [4.015, 5.667, 6.022], [-2.007, 7.089, 6.022], [0.0, 5.667, 6.022], [2.007, 7.089, 6.022], [-0.003, 9.905, 8.031], [-0.003, 4.238, 8.031], [2.005, 8.498, 8.028], [-2.01, 8.498, 8.028], [-0.009, 5.673, 10.026], [-0.009, 11.34, 10.026], [1.996, 7.077, 10.041], [-2.019, 7.077, 10.041], [0.013, 4.238, 12.011], [0.013, 9.905, 12.011], [-1.976, 8.489, 12.034], [2.038, 8.49, 12.034], [-1.484, 7.348, 14.181], [2.531, 7.348, 14.181], [-0.561, 10.723, 14.252], [-0.561, 5.056, 14.252], [-0.85, 8.932, 15.923], [-0.85, 3.265, 15.923], [-2.86, 4.503, 16.016], [1.155, 4.503, 16.016], [1.106, 1.984, 16.027], [1.106, 7.65, 16.027], [-2.901, 6.085, 17.68], [1.114, 6.085, 17.68], [-0.869, 4.757, 17.715], [3.145, 4.757, 17.715], [-0.914, 1.735, 17.713], [-0.914, 7.402, 17.713], [-0.889, 8.911, 19.492], [-0.889, 3.244, 19.492], [1.124, 4.548, 19.455], [-2.891, 4.548, 19.455], [1.116, 1.95, 19.461], [1.116, 7.617, 19.461], [-2.897, 6.076, 21.211], [1.118, 6.076, 21.211], [-0.888, 1.68, 21.194], [-0.888, 7.347, 21.194], [3.128, 4.81, 21.195], [-0.886, 4.81, 21.195], [-0.89, 8.908, 22.902], [-0.89, 3.241, 22.902], [1.121, 4.512, 22.921], [-2.894, 4.512, 22.921], [1.119, 1.976, 22.922], [1.119, 7.642, 22.922], [-2.897, 6.074, 24.621], [1.117, 6.074, 24.621], [-0.892, 1.712, 24.66], [-0.892, 7.379, 24.66], [3.131, 4.779, 24.657], [-0.884, 4.779, 24.657]]}, "structure_relaxed_in_r2scan": {"lattice_angstrom": [[4.015, 5.667, 0.0], [-4.015, 5.667, 0.0], [0.237, 2.82, 44.041]], "species": ["Si", "Si", "Si", "Si", "Co", "Co", "Si", "Si", "Si", "Si", "Co", "Co", "Ga", "Ga", "As", "As", "Al", "Al", "As", "As", "As", "As", "Ga", "Ga", "Al", "Al", "As", "As", "Ga", "As", "Ga", "As", "Al", "Al", "As", "As", "Ga", "As", "Ga", "As", "Al", "Al", "As", "As", "Ga", "As", "Ga", "As", "Al", "Al", "As", "As", "Ga", "As", "Ga", "As", "As", "As", "Al", "Al", "Ga", "Ga", "As", "As", "As", "As", "Al", "Al", "As", "As", "Ga", "Ga", "Co", "Co", "Si", "Si", "Si", "Si", "Co", "Co", "Si", "Si", "Si", "Si", "Co", "Co", "Si", "Si", "Si", "Si", "Co", "Co", "Si", "Si", "Si", "Si", "Co", "Co", "Si", "Si", "Si", "Si", "Co", "Co", "Si", "Si", "Si", "Si"], "cartesian_positions_angstrom": [[0.898, 1.77, -17.701], [0.898, 7.437, -17.701], [0.853, 4.773, -17.707], [-3.161, 4.773, -17.707], [-1.128, 6.107, -17.657], [2.886, 6.107, -17.657], [-1.122, 2.014, -16.012], [-1.122, 7.681, -16.012], [-1.19, 4.526, -16.003], [2.824, 4.526, -16.003], [0.815, 8.959, -15.925], [0.815, 3.293, -15.925], [0.59, 10.717, -14.25], [0.59, 5.051, -14.25], [1.479, 7.348, -14.178], [-2.536, 7.348, -14.178], [1.986, 8.475, -12.033], [-2.029, 8.475, -12.033], [-0.001, 9.899, -12.006], [-0.001, 4.232, -12.006], [-1.986, 7.07, -10.031], [2.029, 7.07, -10.031], [0.019, 11.333, -10.026], [0.019, 5.666, -10.026], [-2.002, 8.496, -8.033], [2.013, 8.496, -8.033], [0.006, 4.244, -8.028], [0.006, 9.911, -8.028], [4.015, 5.667, -6.022], [-2.007, 7.089, -6.022], [0.0, 5.667, -6.022], [2.007, 7.089, -6.022], [2.007, 2.833, -4.015], [2.007, 8.5, -4.015], [0.0, 9.911, -4.015], [0.0, 4.245, -4.015], [4.015, 5.667, -2.007], [-2.007, 7.089, -2.007], [0.0, 5.667, -2.007], [2.007, 7.089, -2.007], [-2.007, 8.5, 0.0], [2.007, 8.5, 0.0], [0.0, 9.911, 0.0], [0.0, 4.245, 0.0], [4.015, 5.667, 2.007], [-2.007, 7.089, 2.007], [0.0, 5.667, 2.007], [2.007, 7.089, 2.007], [-2.007, 8.5, 4.015], [2.007, 8.5, 4.015], [0.0, 9.911, 4.015], [0.0, 4.245, 4.015], [4.015, 5.667, 6.022], [-2.007, 7.089, 6.022], [0.0, 5.667, 6.022], [2.007, 7.089, 6.022], [-0.006, 9.91, 8.03], [-0.006, 4.243, 8.03], [2.002, 8.493, 8.036], [-2.013, 8.493, 8.036], [-0.02, 5.663, 10.032], [-0.02, 11.33, 10.032], [1.985, 7.068, 10.038], [-2.03, 7.068, 10.038], [-0.001, 4.229, 12.014], [-0.001, 9.896, 12.014], [-1.988, 8.471, 12.042], [2.027, 8.471, 12.042], [-1.484, 7.342, 14.188], [2.531, 7.342, 14.188], [-0.593, 10.711, 14.261], [-0.593, 5.044, 14.261], [-0.818, 8.952, 15.936], [-0.818, 3.285, 15.936], [-2.828, 4.518, 16.015], [1.187, 4.518, 16.015], [1.118, 2.006, 16.023], [1.118, 7.672, 16.023], [-2.89, 6.098, 17.669], [1.125, 6.098, 17.669], [-0.857, 4.765, 17.719], [3.158, 4.765, 17.719], [-0.902, 1.76, 17.712], [-0.902, 7.427, 17.712], [-0.884, 8.92, 19.51], [-0.884, 3.253, 19.51], [1.123, 4.575, 19.446], [-2.891, 4.575, 19.446], [1.124, 1.943, 19.45], [1.124, 7.61, 19.45], [-2.89, 6.092, 21.23], [1.125, 6.092, 21.23], [-0.885, 1.672, 21.171], [-0.885, 7.339, 21.171], [3.133, 4.842, 21.171], [-0.882, 4.842, 21.171], [-0.89, 8.925, 22.825], [-0.89, 3.258, 22.825], [1.12, 4.504, 22.883], [-2.895, 4.504, 22.883], [1.116, 2.009, 22.885], [1.116, 7.675, 22.885], [-2.896, 6.085, 24.543], [1.118, 6.085, 24.543], [-0.889, 1.74, 24.608], [-0.889, 7.406, 24.608], [3.125, 4.774, 24.605], [-0.89, 4.774, 24.605]]}}, {"contact_face": "(100)", "contact_strains_percent": [6.8, 0.5], "area_angstrom2": 91.0, "formula": "Al28As60Co38Ga32Si60", "electron_barrier_eV": 1.04, "hole_barrier_eV": 0.7, "interface_energy_J_per_m2": 1.75, "rough_electron_barriers_at_the_semiconductors_upper_and_lower_faces_from_the_field_in_its_middle_eV": [0.99, 1.1], "k_mesh": [4, 2, 1], "largest_force_eV_per_angstrom": 0.062, "relaxation_settled": true, "thickest_mixed_layer_angstrom": 0.0, "contact_atoms": 98, "contact_atoms_over_3.6_angstrom_from_the_semiconductors": 64, "structure_from_the_learned_potential": {"lattice_angstrom": [[8.029, 0.0, 0.0], [0.0, 11.333, 0.0], [-1.286, -0.187, 43.744]], "species": ["Co", "Co", "Co", "Co", "Co", "Co", "Si", "Si", "Si", "Si", "Si", "Si", "Si", "Si", "Si", "Si", "Si", "Si", "Co", "Co", "Co", "Co", "Co", "Co", "Co", "Ga", "Ga", "As", "As", "As", "As", "Ga", "Ga", "Al", "Al", "As", "As", "As", "As", "Al", "Al", "As", "As", "Ga", "Ga", "Ga", "As", "As", "Ga", "Al", "Al", "Al", "Al", "As", "As", "As", "As", "Ga", "As", "Ga", "As", "Ga", "As", "Ga", "As", "Al", "Al", "Al", "Al", "As", "As", "As", "As", "Ga", "As", "Ga", "As", "Ga", "As", "Ga", "As", "Al", "Al", "Al", "Al", "As", "As", "As", "As", "Ga", "As", "Ga", "As", "Ga", "As", "Ga", "As", "Al", "Al", "Al", "Al", "As", "As", "As", "As", "Ga", "As", "Ga", "As", "Ga", "As", "Ga", "As", "As", "As", "As", "As", "Al", "Al", "Al", "Al", "Ga", "As", "Ga", "Ga", "Ga", "As", "As", "As", "Al", "As", "As", "As", "Al", "Al", "As", "Al", "Ga", "Ga", "As", "As", "Ga", "As", "As", "Ga", "Co", "Co", "Co", "Co", "Co", "Co", "Co", "Si", "Si", "Si", "Si", "Si", "Si", "Si", "Si", "Si", "Si", "Si", "Si", "Co", "Co", "Co", "Co", "Co", "Co", "Si", "Si", "Si", "Si", "Si", "Si", "Si", "Si", "Si", "Si", "Si", "Si", "Co", "Co", "Co", "Co", "Co", "Co", "Si", "Si", "Si", "Si", "Si", "Si", "Si", "Si", "Si", "Si", "Si", "Si", "Co", "Co", "Co", "Co", "Co", "Co", "Si", "Si", "Si", "Si", "Si", "Si", "Si", "Si", "Si", "Si", "Si", "Si"], "cartesian_positions_angstrom": [[8.001, 9.427, -17.962], [7.995, 5.729, -17.957], [3.978, 5.748, -17.926], [3.984, 9.417, -17.921], [8.004, 1.9, -17.927], [3.986, 1.893, -17.894], [5.994, 1.884, -16.716], [1.984, 1.895, -16.713], [8.012, 11.379, -16.67], [5.916, 9.44, -16.639], [2.055, 9.443, -16.632], [5.982, 5.729, -16.63], [1.983, 5.728, -16.627], [7.999, 7.488, -16.615], [8.013, 3.827, -16.647], [3.99, 3.834, -16.622], [3.996, 11.301, -16.578], [3.979, 7.573, -16.539], [7.998, 9.434, -15.466], [6.011, 3.771, -15.468], [1.972, 3.776, -15.458], [1.944, 11.342, -15.435], [6.05, 11.333, -15.433], [6.008, 7.669, -15.236], [1.952, 7.668, -15.227], [7.964, 4.631, -14.162], [4.03, 4.626, -14.148], [3.978, 7.144, -14.076], [6.027, 1.909, -14.015], [1.967, 1.913, -14.012], [7.988, 7.263, -13.984], [3.996, 0.304, -13.974], [8.012, 11.503, -13.93], [2.01, 8.55, -12.506], [6.041, 8.556, -12.49], [4.022, 10.026, -12.133], [0.012, 10.013, -12.015], [4.019, 4.073, -11.776], [8.029, 4.106, -11.779], [1.998, 2.746, -11.715], [6.033, 2.74, -11.713], [2.014, 7.207, -10.276], [6.014, 7.207, -10.27], [4.013, 5.796, -10.071], [8.029, 5.814, -10.065], [4.018, 11.225, -9.984], [2.015, 1.282, -9.842], [6.025, 1.277, -9.841], [0.007, 11.239, -9.909], [2.014, 8.44, -8.102], [6.016, 8.442, -8.099], [6.02, 2.884, -7.995], [2.012, 2.885, -7.994], [8.03, 4.315, -8.064], [4.016, 4.317, -8.06], [4.014, 9.832, -7.988], [8.03, 9.815, -7.957], [8.029, 0.0, -6.022], [6.022, 7.089, -6.022], [8.029, 5.667, -6.022], [6.022, 1.422, -6.022], [4.015, 0.0, -6.022], [2.007, 7.089, -6.022], [4.015, 5.667, -6.022], [2.007, 1.422, -6.022], [6.022, 8.5, -4.015], [6.022, 2.833, -4.015], [2.007, 8.5, -4.015], [2.007, 2.833, -4.015], [8.029, 9.911, -4.015], [8.029, 4.245, -4.015], [4.015, 9.911, -4.015], [4.015, 4.245, -4.015], [8.029, 0.0, -2.007], [6.022, 7.089, -2.007], [8.029, 5.667, -2.007], [6.022, 1.422, -2.007], [4.015, 0.0, -2.007], [2.007, 7.089, -2.007], [4.015, 5.667, -2.007], [2.007, 1.422, -2.007], [6.022, 8.5, 0.0], [6.022, 2.833, 0.0], [2.007, 8.5, 0.0], [2.007, 2.833, 0.0], [8.029, 9.911, 0.0], [8.029, 4.245, 0.0], [4.015, 9.911, 0.0], [4.015, 4.245, 0.0], [8.029, 0.0, 2.007], [6.022, 7.089, 2.007], [8.029, 5.667, 2.007], [6.022, 1.422, 2.007], [4.015, 0.0, 2.007], [2.007, 7.089, 2.007], [4.015, 5.667, 2.007], [2.007, 1.422, 2.007], [6.022, 8.5, 4.015], [6.022, 2.833, 4.015], [2.007, 8.5, 4.015], [2.007, 2.833, 4.015], [8.029, 9.911, 4.015], [8.029, 4.245, 4.015], [4.015, 9.911, 4.015], [4.015, 4.245, 4.015], [8.029, 0.0, 6.022], [6.022, 7.089, 6.022], [8.029, 5.667, 6.022], [6.022, 1.422, 6.022], [4.015, 0.0, 6.022], [2.007, 7.089, 6.022], [4.015, 5.667, 6.022], [2.007, 1.422, 6.022], [0.007, 4.184, 7.981], [4.013, 4.226, 8.03], [8.022, 9.937, 8.047], [4.003, 9.942, 8.053], [6.004, 8.53, 8.003], [1.997, 8.513, 8.029], [2.028, 2.806, 8.04], [6.014, 2.809, 8.061], [7.982, 5.621, 9.938], [5.998, 7.012, 9.918], [3.97, 5.634, 10.044], [0.032, 11.379, 10.056], [4.074, 11.356, 10.086], [1.951, 7.043, 10.003], [2.056, 1.444, 10.1], [6.05, 1.469, 10.158], [6.135, 8.39, 11.88], [4.092, 9.742, 11.938], [7.906, 4.325, 11.992], [0.022, 9.923, 12.012], [2.028, 8.463, 11.981], [1.846, 2.922, 12.057], [3.934, 4.332, 12.144], [5.864, 2.846, 12.236], [0.521, 5.524, 14.057], [4.491, 5.822, 14.081], [6.568, 7.38, 14.115], [0.984, 1.802, 14.129], [7.404, 10.972, 14.185], [2.478, 7.396, 14.164], [4.888, 1.44, 14.209], [4.626, 10.243, 14.276], [6.941, 1.776, 15.456], [2.824, 1.725, 15.566], [2.51, 5.477, 15.584], [6.616, 5.486, 15.581], [6.558, 9.262, 15.59], [2.624, 9.259, 15.619], [0.728, 3.586, 15.67], [0.58, 9.295, 16.73], [4.59, 5.464, 16.72], [4.876, 1.742, 16.738], [4.599, 9.306, 16.774], [6.674, 3.61, 16.827], [6.775, 11.211, 16.827], [0.542, 5.549, 16.841], [2.793, 3.59, 16.838], [2.734, 11.176, 16.842], [2.659, 7.37, 16.858], [6.677, 7.369, 16.858], [0.841, 1.655, 16.873], [4.664, 7.38, 18.045], [0.671, 7.39, 18.086], [4.736, 3.594, 18.096], [4.77, 11.207, 18.08], [0.722, 11.169, 18.13], [0.708, 3.606, 18.154], [2.682, 7.387, 19.364], [2.712, 3.601, 19.368], [2.756, 11.185, 19.356], [6.673, 7.39, 19.36], [6.748, 3.6, 19.366], [6.74, 11.185, 19.362], [0.687, 9.275, 19.4], [0.689, 5.498, 19.429], [0.71, 1.729, 19.455], [4.711, 9.289, 19.381], [4.698, 5.498, 19.394], [4.726, 1.728, 19.436], [6.699, 5.501, 20.661], [6.729, 1.724, 20.7], [6.708, 9.28, 20.653], [2.702, 5.497, 20.664], [2.724, 1.72, 20.694], [2.706, 9.284, 20.646], [0.69, 5.495, 21.931], [0.715, 1.721, 21.953], [0.699, 9.286, 21.916], [4.705, 5.493, 21.928], [4.724, 1.723, 21.951], [4.707, 9.286, 21.913], [6.71, 7.392, 21.961], [6.714, 3.623, 21.99], [6.718, 11.156, 21.984], [2.699, 7.396, 21.96], [2.705, 3.618, 21.997], [2.704, 11.155, 21.989], [4.704, 3.617, 23.263], [4.703, 11.152, 23.257], [4.698, 7.394, 23.211], [0.694, 3.617, 23.258], [0.7, 11.152, 23.256], [0.69, 7.393, 23.208], [6.718, 3.63, 24.502], [6.719, 11.138, 24.492], [6.714, 7.402, 24.45], [2.702, 3.631, 24.529], [2.704, 11.149, 24.523], [2.698, 7.393, 24.46], [4.692, 5.527, 24.565], [4.698, 1.718, 24.538], [4.721, 9.254, 24.562], [0.702, 5.527, 24.565], [0.709, 1.718, 24.538], [0.68, 9.253, 24.564]]}, "structure_relaxed_in_r2scan": {"lattice_angstrom": [[8.029, 0.0, 0.0], [0.0, 11.333, 0.0], [-1.276, -0.146, 43.756]], "species": ["Co", "Co", "Co", "Co", "Co", "Co", "Si", "Si", "Si", "Si", "Si", "Si", "Si", "Si", "Si", "Si", "Si", "Si", "Co", "Co", "Co", "Co", "Co", "Co", "Co", "Ga", "Ga", "As", "As", "As", "As", "Ga", "Ga", "Al", "Al", "As", "As", "As", "As", "Al", "Al", "As", "As", "Ga", "Ga", "Ga", "As", "As", "Ga", "Al", "Al", "Al", "Al", "As", "As", "As", "As", "Ga", "As", "Ga", "As", "Ga", "As", "Ga", "As", "Al", "Al", "Al", "Al", "As", "As", "As", "As", "Ga", "As", "Ga", "As", "Ga", "As", "Ga", "As", "Al", "Al", "Al", "Al", "As", "As", "As", "As", "Ga", "As", "Ga", "As", "Ga", "As", "Ga", "As", "Al", "Al", "Al", "Al", "As", "As", "As", "As", "Ga", "As", "Ga", "As", "Ga", "As", "Ga", "As", "As", "As", "As", "As", "Al", "Al", "Al", "Al", "Ga", "As", "Ga", "Ga", "Ga", "As", "As", "As", "Al", "As", "As", "As", "Al", "Al", "As", "Al", "Ga", "Ga", "As", "As", "Ga", "As", "As", "Ga", "Co", "Co", "Co", "Co", "Co", "Co", "Co", "Si", "Si", "Si", "Si", "Si", "Si", "Si", "Si", "Si", "Si", "Si", "Si", "Co", "Co", "Co", "Co", "Co", "Co", "Si", "Si", "Si", "Si", "Si", "Si", "Si", "Si", "Si", "Si", "Si", "Si", "Co", "Co", "Co", "Co", "Co", "Co", "Si", "Si", "Si", "Si", "Si", "Si", "Si", "Si", "Si", "Si", "Si", "Si", "Co", "Co", "Co", "Co", "Co", "Co", "Si", "Si", "Si", "Si", "Si", "Si", "Si", "Si", "Si", "Si", "Si", "Si"], "cartesian_positions_angstrom": [[8.005, 9.378, -17.928], [8.013, 5.671, -17.964], [3.997, 5.688, -17.907], [3.991, 9.368, -17.93], [8.005, 1.877, -17.92], [3.99, 1.857, -17.884], [5.993, 1.83, -16.733], [1.989, 1.843, -16.732], [8.012, 11.329, -16.702], [5.919, 9.377, -16.635], [2.062, 9.382, -16.632], [6.013, 5.677, -16.645], [1.979, 5.681, -16.645], [8.006, 7.452, -16.628], [8.01, 3.806, -16.664], [3.987, 3.792, -16.616], [3.994, 11.242, -16.59], [3.993, 7.521, -16.54], [8.004, 9.41, -15.436], [6.028, 3.719, -15.475], [1.958, 3.725, -15.468], [1.918, 11.277, -15.446], [6.078, 11.266, -15.443], [6.046, 7.603, -15.238], [1.936, 7.601, -15.244], [7.975, 4.712, -14.207], [4.048, 4.693, -14.192], [3.989, 7.188, -14.058], [6.011, 1.852, -14.005], [1.968, 1.858, -14.005], [8.011, 7.267, -13.962], [3.991, 0.313, -13.992], [8.011, 11.514, -13.924], [2.009, 8.552, -12.478], [6.014, 8.558, -12.487], [4.01, 10.038, -12.137], [-0.002, 10.006, -12.011], [4.011, 4.115, -11.819], [8.021, 4.163, -11.818], [1.984, 2.785, -11.741], [6.034, 2.777, -11.736], [2.014, 7.216, -10.259], [6.006, 7.221, -10.262], [4.012, 5.796, -10.065], [8.022, 5.826, -10.056], [4.012, 11.259, -9.995], [2.005, 1.312, -9.861], [6.021, 1.306, -9.856], [-0.0, 11.264, -9.922], [2.013, 8.46, -8.091], [6.013, 8.461, -8.092], [6.019, 2.889, -7.993], [2.008, 2.89, -7.993], [8.027, 4.321, -8.063], [4.014, 4.319, -8.059], [4.012, 9.86, -8.0], [8.028, 9.839, -7.967], [8.029, 0.0, -6.022], [6.022, 7.089, -6.022], [8.029, 5.667, -6.022], [6.022, 1.422, -6.022], [4.015, 0.0, -6.022], [2.007, 7.089, -6.022], [4.015, 5.667, -6.022], [2.007, 1.422, -6.022], [6.022, 8.5, -4.015], [6.022, 2.833, -4.015], [2.007, 8.5, -4.015], [2.007, 2.833, -4.015], [8.029, 9.911, -4.015], [8.029, 4.245, -4.015], [4.015, 9.911, -4.015], [4.015, 4.245, -4.015], [8.029, 0.0, -2.007], [6.022, 7.089, -2.007], [8.029, 5.667, -2.007], [6.022, 1.422, -2.007], [4.015, 0.0, -2.007], [2.007, 7.089, -2.007], [4.015, 5.667, -2.007], [2.007, 1.422, -2.007], [6.022, 8.5, 0.0], [6.022, 2.833, 0.0], [2.007, 8.5, 0.0], [2.007, 2.833, 0.0], [8.029, 9.911, 0.0], [8.029, 4.245, 0.0], [4.015, 9.911, 0.0], [4.015, 4.245, 0.0], [8.029, 0.0, 2.007], [6.022, 7.089, 2.007], [8.029, 5.667, 2.007], [6.022, 1.422, 2.007], [4.015, 0.0, 2.007], [2.007, 7.089, 2.007], [4.015, 5.667, 2.007], [2.007, 1.422, 2.007], [6.022, 8.5, 4.015], [6.022, 2.833, 4.015], [2.007, 8.5, 4.015], [2.007, 2.833, 4.015], [8.029, 9.911, 4.015], [8.029, 4.245, 4.015], [4.015, 9.911, 4.015], [4.015, 4.245, 4.015], [8.029, 0.0, 6.022], [6.022, 7.089, 6.022], [8.029, 5.667, 6.022], [6.022, 1.422, 6.022], [4.015, 0.0, 6.022], [2.007, 7.089, 6.022], [4.015, 5.667, 6.022], [2.007, 1.422, 6.022], [0.004, 4.204, 7.985], [4.011, 4.241, 8.029], [8.019, 9.946, 8.046], [4.004, 9.949, 8.051], [6.004, 8.532, 8.006], [1.996, 8.523, 8.023], [2.024, 2.817, 8.037], [6.013, 2.822, 8.055], [7.985, 5.646, 9.938], [5.991, 7.033, 9.937], [3.967, 5.648, 10.041], [0.021, 11.395, 10.047], [4.065, 11.367, 10.079], [1.954, 7.06, 9.994], [2.047, 1.45, 10.088], [6.04, 1.481, 10.142], [6.11, 8.436, 11.896], [4.062, 9.793, 11.959], [7.914, 4.329, 11.983], [0.009, 9.947, 12.008], [2.012, 8.49, 11.97], [1.866, 2.913, 12.064], [3.93, 4.342, 12.138], [5.876, 2.872, 12.209], [0.488, 5.501, 14.066], [4.432, 5.872, 14.072], [6.476, 7.378, 14.117], [1.004, 1.767, 14.125], [7.4, 10.958, 14.206], [2.364, 7.366, 14.129], [4.926, 1.509, 14.202], [4.454, 10.33, 14.337], [6.976, 1.771, 15.444], [2.858, 1.646, 15.548], [2.521, 5.425, 15.582], [6.614, 5.526, 15.604], [6.483, 9.278, 15.604], [2.565, 9.183, 15.641], [0.732, 3.576, 15.653], [0.513, 9.316, 16.727], [4.593, 5.415, 16.73], [4.91, 1.729, 16.727], [4.542, 9.294, 16.8], [6.684, 3.611, 16.806], [6.762, 11.218, 16.838], [0.528, 5.518, 16.863], [2.799, 3.537, 16.813], [2.696, 11.131, 16.844], [2.703, 7.3, 16.874], [6.731, 7.391, 16.875], [0.871, 1.633, 16.85], [4.714, 7.358, 18.037], [0.727, 7.403, 18.065], [4.733, 3.566, 18.1], [4.748, 11.195, 18.07], [0.688, 11.147, 18.129], [0.71, 3.581, 18.125], [2.717, 7.386, 19.351], [2.709, 3.587, 19.354], [2.728, 11.169, 19.346], [6.719, 7.382, 19.346], [6.742, 3.588, 19.359], [6.72, 11.164, 19.362], [0.697, 9.264, 19.41], [0.707, 5.483, 19.415], [0.74, 1.715, 19.456], [4.718, 9.28, 19.39], [4.725, 5.469, 19.393], [4.745, 1.707, 19.445], [6.73, 5.494, 20.645], [6.749, 1.708, 20.691], [6.71, 9.266, 20.649], [2.721, 5.494, 20.639], [2.74, 1.709, 20.691], [2.724, 9.271, 20.644], [0.71, 5.491, 21.923], [0.724, 1.71, 21.953], [0.708, 9.274, 21.919], [4.728, 5.489, 21.917], [4.737, 1.709, 21.952], [4.719, 9.274, 21.926], [6.728, 7.38, 21.967], [6.73, 3.613, 21.987], [6.733, 11.143, 21.994], [2.715, 7.38, 21.965], [2.718, 3.614, 21.992], [2.717, 11.146, 21.999], [4.715, 3.611, 23.258], [4.725, 11.148, 23.275], [4.72, 7.381, 23.234], [0.719, 3.611, 23.259], [0.709, 11.146, 23.272], [0.706, 7.384, 23.23], [6.728, 3.623, 24.495], [6.731, 11.134, 24.506], [6.731, 7.4, 24.457], [2.718, 3.629, 24.529], [2.716, 11.14, 24.529], [2.713, 7.38, 24.466], [4.713, 5.502, 24.578], [4.711, 1.719, 24.556], [4.729, 9.25, 24.577], [0.729, 5.508, 24.577], [0.717, 1.719, 24.554], [0.701, 9.252, 24.579]]}}, {"contact_face": "(110)", "contact_strains_percent": [6.8, 6.6], "area_angstrom2": 68.3, "formula": "Al21As45Co24Ga24Si48", "electron_barrier_eV": 0.76, "hole_barrier_eV": 0.98, "interface_energy_J_per_m2": 1.28, "k_mesh": [4, 4, 1], "largest_force_eV_per_angstrom": 0.119, "relaxation_settled": true, "thickest_mixed_layer_angstrom": 0.0, "contact_atoms": 72, "contact_atoms_over_3.6_angstrom_from_the_semiconductors": 54, "structure_from_the_learned_potential": {"lattice_angstrom": [[4.015, 5.667, 0.0], [-8.029, 5.667, 0.0], [1.988, 2.828, 44.326]], "species": ["Si", "Co", "Si", "Si", "Co", "Si", "Si", "Si", "Co", "Si", "Co", "Si", "Co", "Si", "Si", "Si", "Co", "Si", "As", "Ga", "As", "Ga", "As", "Ga", "Al", "Al", "As", "Al", "As", "As", "As", "As", "As", "Ga", "Ga", "Ga", "Al", "Al", "Al", "As", "As", "As", "Ga", "As", "Ga", "As", "Ga", "As", "Al", "Al", "Al", "As", "As", "As", "Ga", "As", "Ga", "As", "Ga", "As", "Al", "Al", "Al", "As", "As", "As", "Ga", "As", "Ga", "As", "Ga", "As", "Al", "Al", "Al", "As", "As", "As", "Ga", "As", "Ga", "As", "Ga", "As", "As", "As", "As", "Al", "Al", "Al", "Ga", "Ga", "Ga", "As", "As", "As", "As", "As", "Al", "As", "Al", "Al", "Ga", "As", "Ga", "As", "Ga", "As", "Si", "Co", "Si", "Si", "Si", "Co", "Si", "Co", "Si", "Co", "Si", "Si", "Si", "Co", "Si", "Si", "Co", "Si", "Co", "Co", "Co", "Si", "Si", "Si", "Si", "Si", "Si", "Co", "Co", "Co", "Si", "Si", "Si", "Si", "Si", "Si", "Co", "Co", "Co", "Si", "Si", "Si", "Si", "Si", "Si", "Co", "Co", "Co", "Si", "Si", "Si", "Si", "Si", "Si"], "cartesian_positions_angstrom": [[2.368, 3.861, -17.858], [-6.064, 7.272, -17.897], [-6.467, 4.994, -17.836], [1.157, 7.701, -17.85], [0.563, 5.369, -17.853], [-4.12, 5.817, -17.827], [-0.015, 3.064, -17.842], [-1.319, 6.812, -17.782], [-0.687, 9.13, -17.749], [2.163, 5.902, -16.367], [-4.064, 10.128, -16.362], [0.531, 1.118, -16.238], [-1.414, 2.479, -16.142], [-4.667, 7.853, -16.156], [-3.203, 4.024, -16.108], [-2.24, 8.637, -16.118], [-2.811, 6.314, -16.084], [-0.821, 4.785, -16.098], [-5.958, 7.083, -14.143], [-3.972, 5.572, -14.113], [-1.855, 7.301, -14.081], [-4.113, 10.908, -14.137], [2.155, 7.061, -14.043], [0.056, 5.72, -14.019], [-6.054, 8.476, -12.086], [-1.992, 2.842, -12.045], [-3.989, 4.252, -12.065], [-2.012, 8.529, -11.99], [0.004, 4.257, -12.058], [-4.027, 9.852, -11.968], [-6.024, 7.075, -10.072], [2.002, 7.092, -10.044], [-1.979, 7.072, -10.032], [-4.002, 5.672, -10.041], [0.019, 5.64, -10.019], [-4.025, 11.35, -10.007], [-6.022, 8.486, -8.039], [-2.002, 8.5, -8.025], [-2.01, 2.833, -8.023], [-4.013, 4.247, -8.04], [-4.017, 9.9, -8.032], [0.004, 4.229, -8.022], [-4.015, 5.667, -6.022], [-2.007, 7.089, -6.022], [4.015, 5.667, -6.022], [-6.022, 7.089, -6.022], [0.0, 5.667, -6.022], [-2.007, 1.422, -6.022], [-2.007, 8.5, -4.015], [2.007, 2.833, -4.015], [-2.007, 2.833, -4.015], [-4.015, 4.245, -4.015], [-4.015, 9.911, -4.015], [0.0, 4.245, -4.015], [-4.015, 5.667, -2.007], [-2.007, 7.089, -2.007], [4.015, 5.667, -2.007], [-6.022, 7.089, -2.007], [0.0, 5.667, -2.007], [-2.007, 1.422, -2.007], [-2.007, 8.5, 0.0], [-6.022, 8.5, 0.0], [-2.007, 2.833, 0.0], [-4.015, 4.245, 0.0], [-4.015, 9.911, 0.0], [0.0, 4.245, 0.0], [-4.015, 5.667, 2.007], [-2.007, 7.089, 2.007], [4.015, 5.667, 2.007], [-6.022, 7.089, 2.007], [0.0, 5.667, 2.007], [-2.007, 1.422, 2.007], [-2.007, 8.5, 4.015], [-6.022, 8.5, 4.015], [-2.007, 2.833, 4.015], [-4.015, 4.245, 4.015], [-4.015, 9.911, 4.015], [0.0, 4.245, 4.015], [-4.015, 5.667, 6.022], [-2.007, 7.089, 6.022], [4.015, 5.667, 6.022], [-6.022, 7.089, 6.022], [0.0, 5.667, 6.022], [-2.007, 1.422, 6.022], [0.0, 4.23, 8.022], [-4.021, 9.899, 8.032], [-4.018, 4.246, 8.039], [-2.014, 2.834, 8.022], [-2.006, 8.498, 8.025], [-6.027, 8.486, 8.038], [-4.034, 11.348, 10.009], [0.011, 5.642, 10.02], [-4.012, 5.672, 10.042], [1.995, 7.093, 10.042], [-1.989, 7.072, 10.034], [-6.033, 7.074, 10.07], [-4.04, 9.853, 11.972], [-0.006, 4.259, 12.059], [-2.025, 8.529, 11.993], [-4.002, 4.251, 12.066], [-2.003, 2.844, 12.04], [-6.066, 8.474, 12.084], [0.049, 5.722, 14.019], [2.145, 7.068, 14.04], [-4.121, 10.921, 14.135], [-1.87, 7.292, 14.081], [-3.985, 5.576, 14.107], [-5.977, 7.074, 14.139], [-0.837, 4.778, 16.097], [-2.83, 6.304, 16.082], [-2.261, 8.632, 16.118], [-3.222, 4.018, 16.108], [-4.685, 7.846, 16.155], [-1.434, 2.474, 16.145], [0.51, 1.113, 16.245], [-4.082, 10.124, 16.359], [2.143, 5.895, 16.363], [-0.707, 9.123, 17.746], [-1.337, 6.804, 17.781], [-0.029, 3.061, 17.843], [-4.14, 5.81, 17.825], [0.546, 5.364, 17.853], [1.134, 7.69, 17.848], [-6.488, 4.987, 17.836], [-6.081, 7.266, 17.897], [2.353, 3.855, 17.86], [-1.439, 2.539, 19.625], [-2.744, 6.308, 19.606], [-4.07, 10.094, 19.397], [-4.582, 7.771, 19.58], [2.028, 5.897, 19.573], [-3.34, 3.984, 19.574], [0.436, 1.092, 19.575], [-0.889, 4.852, 19.605], [-2.147, 8.621, 19.541], [-0.772, 9.145, 21.322], [-6.095, 7.266, 21.272], [0.615, 5.365, 21.322], [0.093, 3.067, 21.303], [-1.276, 6.831, 21.309], [-2.685, 10.591, 21.266], [1.108, 7.687, 21.315], [-4.261, 5.784, 21.298], [2.546, 3.93, 21.268], [-4.087, 10.099, 23.047], [-1.392, 2.532, 23.001], [-2.781, 6.312, 23.0], [-3.284, 3.997, 23.016], [-4.695, 7.758, 23.059], [2.103, 5.901, 23.02], [-2.254, 8.618, 23.026], [0.542, 1.098, 23.056], [-0.901, 4.853, 23.009], [0.569, 5.372, 24.694], [-0.738, 9.142, 24.717], [-6.078, 7.261, 24.93], [-2.578, 10.604, 24.746], [0.019, 3.063, 24.754], [-1.333, 6.818, 24.75], [2.445, 3.927, 24.751], [1.119, 7.686, 24.72], [-4.154, 5.788, 24.785]]}, "structure_relaxed_in_r2scan": {"lattice_angstrom": [[4.015, 5.667, 0.0], [-8.029, 5.667, 0.0], [1.982, 2.829, 44.374]], "species": ["Si", "Co", "Si", "Si", "Co", "Si", "Si", "Si", "Co", "Si", "Co", "Si", "Co", "Si", "Si", "Si", "Co", "Si", "As", "Ga", "As", "Ga", "As", "Ga", "Al", "Al", "As", "Al", "As", "As", "As", "As", "As", "Ga", "Ga", "Ga", "Al", "Al", "Al", "As", "As", "As", "Ga", "As", "Ga", "As", "Ga", "As", "Al", "Al", "Al", "As", "As", "As", "Ga", "As", "Ga", "As", "Ga", "As", "Al", "Al", "Al", "As", "As", "As", "Ga", "As", "Ga", "As", "Ga", "As", "Al", "Al", "Al", "As", "As", "As", "Ga", "As", "Ga", "As", "Ga", "As", "As", "As", "As", "Al", "Al", "Al", "Ga", "Ga", "Ga", "As", "As", "As", "As", "As", "Al", "As", "Al", "Al", "Ga", "As", "Ga", "As", "Ga", "As", "Si", "Co", "Si", "Si", "Si", "Co", "Si", "Co", "Si", "Co", "Si", "Si", "Si", "Co", "Si", "Si", "Co", "Si", "Co", "Co", "Co", "Si", "Si", "Si", "Si", "Si", "Si", "Co", "Co", "Co", "Si", "Si", "Si", "Si", "Si", "Si", "Co", "Co", "Co", "Si", "Si", "Si", "Si", "Si", "Si", "Co", "Co", "Co", "Si", "Si", "Si", "Si", "Si", "Si"], "cartesian_positions_angstrom": [[2.398, 3.844, -17.881], [-6.052, 7.269, -17.894], [-6.475, 4.997, -17.843], [1.178, 7.681, -17.887], [0.573, 5.375, -17.855], [-4.098, 5.831, -17.855], [-0.015, 3.056, -17.842], [-1.349, 6.8, -17.805], [-0.672, 9.119, -17.734], [2.199, 5.899, -16.399], [-4.064, 10.133, -16.355], [0.544, 1.109, -16.237], [-1.423, 2.468, -16.127], [-4.648, 7.862, -16.164], [-3.183, 4.018, -16.142], [-2.256, 8.628, -16.134], [-2.805, 6.283, -16.081], [-0.817, 4.77, -16.113], [-5.946, 7.145, -14.176], [-3.952, 5.647, -14.078], [-1.875, 7.31, -14.064], [-4.202, 10.866, -14.149], [2.122, 7.053, -14.033], [0.025, 5.698, -14.032], [-6.062, 8.481, -12.084], [-1.997, 2.842, -12.04], [-3.989, 4.263, -12.047], [-2.012, 8.547, -11.985], [-0.007, 4.26, -12.031], [-4.033, 9.864, -11.953], [-6.028, 7.079, -10.061], [1.996, 7.094, -10.033], [-1.981, 7.08, -10.028], [-4.002, 5.682, -10.041], [0.012, 5.645, -10.018], [-4.031, 11.357, -10.009], [-6.023, 8.49, -8.042], [-2.002, 8.504, -8.029], [-2.012, 2.837, -8.027], [-4.013, 4.259, -8.033], [-4.017, 9.91, -8.026], [0.002, 4.239, -8.015], [-4.015, 5.667, -6.022], [-2.007, 7.089, -6.022], [4.015, 5.667, -6.022], [-6.022, 7.089, -6.022], [0.0, 5.667, -6.022], [-2.007, 1.422, -6.022], [-2.007, 8.5, -4.015], [2.007, 2.833, -4.015], [-2.007, 2.833, -4.015], [-4.015, 4.245, -4.015], [-4.015, 9.911, -4.015], [0.0, 4.245, -4.015], [-4.015, 5.667, -2.007], [-2.007, 7.089, -2.007], [4.015, 5.667, -2.007], [-6.022, 7.089, -2.007], [0.0, 5.667, -2.007], [-2.007, 1.422, -2.007], [-2.007, 8.5, 0.0], [-6.022, 8.5, 0.0], [-2.007, 2.833, 0.0], [-4.015, 4.245, 0.0], [-4.015, 9.911, 0.0], [0.0, 4.245, 0.0], [-4.015, 5.667, 2.007], [-2.007, 7.089, 2.007], [4.015, 5.667, 2.007], [-6.022, 7.089, 2.007], [0.0, 5.667, 2.007], [-2.007, 1.422, 2.007], [-2.007, 8.5, 4.015], [-6.022, 8.5, 4.015], [-2.007, 2.833, 4.015], [-4.015, 4.245, 4.015], [-4.015, 9.911, 4.015], [0.0, 4.245, 4.015], [-4.015, 5.667, 6.022], [-2.007, 7.089, 6.022], [4.015, 5.667, 6.022], [-6.022, 7.089, 6.022], [0.0, 5.667, 6.022], [-2.007, 1.422, 6.022], [-0.002, 4.237, 8.012], [-4.021, 9.909, 8.024], [-4.017, 4.257, 8.03], [-2.017, 2.837, 8.025], [-2.007, 8.503, 8.027], [-6.027, 8.489, 8.04], [-4.039, 11.356, 10.006], [0.005, 5.644, 10.015], [-4.01, 5.681, 10.036], [1.989, 7.091, 10.029], [-1.988, 7.078, 10.023], [-6.036, 7.077, 10.058], [-4.044, 9.86, 11.947], [-0.017, 4.257, 12.025], [-2.023, 8.546, 11.977], [-4.0, 4.259, 12.037], [-2.007, 2.84, 12.033], [-6.073, 8.478, 12.079], [0.007, 5.696, 14.023], [2.106, 7.047, 14.023], [-4.215, 10.863, 14.141], [-1.893, 7.306, 14.054], [-3.968, 5.642, 14.067], [-5.964, 7.136, 14.166], [-0.838, 4.764, 16.099], [-2.824, 6.278, 16.068], [-2.276, 8.622, 16.121], [-3.203, 4.012, 16.129], [-4.669, 7.854, 16.153], [-1.442, 2.462, 16.116], [0.522, 1.104, 16.229], [-4.085, 10.127, 16.347], [2.177, 5.894, 16.385], [-0.694, 9.114, 17.718], [-1.369, 6.794, 17.789], [-0.036, 3.052, 17.828], [-4.119, 5.824, 17.839], [0.551, 5.37, 17.841], [1.154, 7.674, 17.87], [-6.492, 4.991, 17.828], [-6.073, 7.262, 17.885], [2.371, 3.838, 17.865], [-1.438, 2.551, 19.638], [-2.737, 6.308, 19.656], [-4.057, 10.097, 19.389], [-4.589, 7.775, 19.578], [2.012, 5.888, 19.578], [-3.371, 3.976, 19.584], [0.451, 1.086, 19.566], [-0.858, 4.859, 19.613], [-2.111, 8.632, 19.541], [-0.778, 9.139, 21.387], [-6.096, 7.27, 21.277], [0.635, 5.372, 21.36], [0.108, 3.07, 21.307], [-1.248, 6.835, 21.33], [-2.72, 10.583, 21.269], [1.126, 7.693, 21.325], [-4.29, 5.777, 21.307], [2.578, 3.939, 21.269], [-4.09, 10.104, 23.07], [-1.373, 2.54, 22.992], [-2.786, 6.305, 22.966], [-3.257, 4.001, 23.025], [-4.728, 7.751, 23.082], [2.115, 5.904, 23.046], [-2.283, 8.611, 23.046], [0.57, 1.105, 23.081], [-0.882, 4.859, 23.029], [0.568, 5.386, 24.716], [-0.732, 9.141, 24.701], [-6.067, 7.264, 24.958], [-2.59, 10.608, 24.777], [0.003, 3.055, 24.777], [-1.366, 6.809, 24.771], [2.463, 3.921, 24.788], [1.15, 7.694, 24.742], [-4.121, 5.8, 24.813]]}}], "notes_on_the_results": {"notes": ["the search could add or remove atoms at the chemical potentials given, as if from a reservoir, and the interface energy includes what that gained; had the two crystals been their only source, with pure elements left over or the alloy's proportions shifted, the same cells would give 1.66 J/m², or less if those elements reacted in turn"]}, "run_times": ["structure search with the learned potential PET-MAD, 4 runs (108 to 219 atoms): 681 to 1,525 s each on 16 vCPUs (AMD EPYC).", "r²SCAN relaxation in our DFT code, 4 runs (108 to 219 atoms): 164 to 741 s each on 16 vCPUs (AMD EPYC).", "r²SCAN single point in our DFT code (219 atoms): 620 s on 60 vCPUs (AMD EPYC).", "r²SCAN single point in our DFT code, 2 runs (108 to 162 atoms): 115 to 366 s each on 16 vCPUs (AMD EPYC).", "r²SCAN single point in our DFT code (218 atoms): 229 s on 60 vCPUs (AMD EPYC)."]}